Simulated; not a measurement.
{"formula": "OsP4", "space_group": "P2_1/c", "property": "effective masses", "method": {"name": "r²SCAN without spin–orbit coupling or phonons, as the bare bands' conductivity masses, averaged over each edge's carriers at 300 K", "program": "The DFT code and BoltzTraP2 26.3.1", "known_error": "We have no test on the edges of a gap that may lie between d levels, whose masses depend strongly on the functional."}, "notes": ["A carrier's mass is the harmonic mean over directions.", "The distance to the next band is the least at one k-point, among the states within 0.1 eV of the edge.", "Spin–orbit coupling on its heavy atoms can change the masses markedly.", "Coordinates of k are in the reciprocal axes of the conventional cell."], "caution": "The crystal's structure or ground state is in some doubt; see the notes after the results.", "values": {"electron_mass_mₑ": 0.56, "electron_masses_by_direction_mₑ": {"along b": 0.43, "at 12° from a": 0.5, "at 12° from the normal to the ab plane": 0.99}, "electron_density_of_states_mass_mₑ": 0.56, "effective_density_of_conduction_states_at_300_K_per_cm3": 1.1e+19, "conduction_bottom_at": "Γ", "distance_to_the_next_conduction_band_eV": 0.78, "hole_mass_mₑ": 0.65, "hole_masses_by_direction_mₑ": {"at 19° from c": 0.38, "at 19° from the normal to the bc plane": 0.76, "along b": 1.4}, "hole_density_of_states_mass_mₑ": 2.2, "effective_density_of_valence_states_at_300_K_per_cm3": 8e+19, "valence_top_at": "near k = (0.25, 0.3, −0.39)", "distance_to_the_next_valence_band_eV": 0.0}, "structure": {"cell": {"a": 4.708, "b": 4.694, "c": 7.122, "beta": 99.64}, "sites": [["Os", "2a", 0, 0, 0], ["P", "4e", 0.2162, 0.19, 0.7486], ["P", "4e", 0.378, 0.6516, 0.0891]], "relaxed_in": "r²SCAN", "starting_structure": "a calculated one from the Materials Project"}, "ground_state": {"method": "r²SCAN", "program": "dft", "energy_above_hull_meV_per_atom": 17, "magnetic_order": "none"}, "notes_on_the_results": {"notes": ["The remaining notes are on the crystal's structure and ground state.", "The crystal lies 17 meV per atom above another structure of this formula, one from the Materials Project in space group P-1.", "At its size, the gap in r²SCAN is typically 20 to 40% too narrow, by our tests, and can be under half the real one."]}, "run_times": {"this_property": ["r²SCAN single point with band energies, 5 runs (10 atoms, 160 k-points): from 6 s (bands at 320 k-points) to 16 s (bands at 292 k-points) on 16 vCPUs (AMD EPYC), summing to 45 s.", "r²SCAN single point with band energies (10 atoms, 160 k-points, bands at 1 k-point): 9 s on 4 vCPUs (AMD EPYC).", "BoltzTraP2, band interpolation and Boltzmann transport (10 atoms, 3 bands, 612 irreducible k-points): 7 s on 4 vCPUs (AMD EPYC).", "Together these used 13 vCPU-minutes."]}}